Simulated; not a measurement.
{"formula": "Hf2ZnGa3", "space_group": "Cmmm", "property": "relaxed structure and formation energy", "method": {"name": "r²SCAN", "program": "dft", "known_error": "On alloys and other crystals with few anions or none in our tests, it missed measured formation enthalpies by 0.05 eV per atom and volumes by 1.5% on average. Its competing phases and elements may have used any of our builds. Put on one zero, their energies agreed within 0.13 meV per atom in nine of ten, but about one magnetic run in fifty ended in another state."}, "notes": ["A learned potential took the relaxation's first steps, and DFT finished it. No distortion of lower symmetry was looked for, except any that an order of spins or orbitals brings, so the crystal may be unstable against one.", "The values with spin–orbit coupling rest on a further run, with no atom moved. All the others leave it out.", "The hull is built from a list of measured and predicted phases of these elements, in the same method. Most of those were relaxed by a learned potential and then loosely by DFT, which in a few left the potential's cell as it was.", "In our tests the cohesive energies of 22 transition metals missed by 0.4 eV per atom on average, and a compound carries its elements' errors in proportion.", "The states at the Fermi level are averaged over about 0.1 eV.", "A label such as Ga1 counts that element's sites, in the structure's order.", "The formation energy is relative to hcp Hf, hcp Zn and α-Ga."], "values": {"formation_energy_eV_per_atom": -0.466, "energy_above_hull_meV_per_atom": 31, "cohesive_energy_eV_per_atom": 4.25, "band_gap_eV": 0.0, "states_at_fermi_level_per_eV_per_atom": 0.35, "unenhanced_sommerfeld_coefficient_mJ_per_K2_per_mol_of_atoms": 0.83, "density_g_per_cm3": 10.28, "volume_Å3_per_atom": 16.99, "magnetic_order": "none", "formation_energy_with_spin_orbit_eV_per_atom": -0.465, "band_gap_with_spin_orbit_eV": 0.0, "states_at_fermi_level_with_spin_orbit_per_eV_per_atom": 0.36, "dimensions_of_bonding": 3, "is_polar": false, "nearest_neighbours_Å": {"Ga–Ga": 2.74, "Hf–Ga": 2.77, "Zn–Ga": 2.84}, "neighbours": {"Hf": "8 Ga (2 at 2.77, 4 at 2.85 and 2 at 2.99 Å), 2 Zn at 2.84 Å and 2 Hf at 3.11 Å [cuboctahedron]", "Zn": "8 Ga (4 at 2.84 and 4 at 2.95 Å) and 4 Hf at 2.84 Å [cuboctahedron]", "Ga1": "4 Hf at 2.77 Å, 4 Zn at 2.84 Å and 4 Ga at 3.02 Å [cuboctahedron]", "Ga2": "4 Ga (2 at 2.74 and 2 at 3.02 Å), 6 Hf (4 at 2.85 and 2 at 2.99 Å) and 2 Zn at 2.95 Å [cuboctahedron]"}, "shortest_distances_of_other_pairs_Å": {"Zn–Zn": 3.92}, "lowest_mixture_of_other_formulas": [{"formula": "Hf2Ga3", "space_group": "Fdd2", "share_of_atoms": 0.556, "formation_energy_eV_per_atom": -0.561, "structure_is_from": "the Materials Project"}, {"formula": "Hf2Zn3Ga3", "space_group": "Pmmm", "share_of_atoms": 0.444, "formation_energy_eV_per_atom": -0.419, "structure_is_by_analogy": true}], "energy_above_that_mixture_meV_per_atom": 31}, "structure": {"cell": {"a": 3.918, "b": 12.67, "c": 4.108}, "sites": [["Hf", "4i", 0, 0.3452, 0], ["Zn", "2c", 0.5, 0, 0.5], ["Ga", "2a", 0, 0, 0], ["Ga", "4j", 0, 0.1742, 0.5]], "relaxed_in": "r²SCAN", "before_relaxation": {"source": "a calculated one from the Alexandria database", "space_group": "Cmmm", "cell": {"a": 3.966, "b": 12.75, "c": 4.131}, "sites": [["Hf", "4i", 0, 0.3444, 0], ["Zn", "2c", 0.5, 0, 0.5], ["Ga", "2a", 0, 0, 0], ["Ga", "4j", 0, 0.1737, 0.5]]}}, "notes_on_the_results": {"notes": ["Another structure of this formula, one built by analogy with a form of Hf₂ZnAl₃, in space group R-3m, lies 28 meV per atom above the crystal.", "No lower state came from starting with parallel spins."]}, "run_times": {"relaxation_and_ground_state": ["The learned potential PET-MAD, first guess at the structure, which DFT may not use (6 atoms): 11 s on 4 vCPUs (Intel Xeon).", "r²SCAN single point, 5 runs (6 atoms): from 7 s (288 k-points, light settings) to 13 s (864 k-points) on 4 vCPUs (AMD EPYC), summing to 53 s.", "r²SCAN relaxation (6 atoms, 400 k-points, 5 steps): 17 s on 4 vCPUs (AMD EPYC).", "r²SCAN single point with band energies (6 atoms, 400 k-points, bands at 352 k-points): 8 s on 16 vCPUs (AMD EPYC).", "r²SCAN single point with density of states (6 atoms, 300 k-points, 2,400-point k-mesh for the density of states): 10 s on 16 vCPUs (AMD EPYC).", "r²SCAN+SOC single point with density of states (6 atoms, 300 k-points, 2,400-point k-mesh for the density of states): 23 s on 16 vCPUs (AMD EPYC).", "Together these used 16 vCPU-minutes."]}}